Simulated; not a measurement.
{"series": "The ions of LaCp₃₋ₙ(SiH3)ₙ, in the gas", "what_changes": "the number of Cp ligands that SiH3 replaces, n", "about": "These values are gathered from the members' own records, and the series may have further members that aren't given here. A pair of members is compared in the methods that have both. The methods disagree on it if two put it in opposite orders, each by more than any stated margin, and it's otherwise too close to tell if one is within that margin. Signs are counted likewise. A percentage is null where the mean size is within the margin. Agreement between methods doesn't show that they're right.", "quantities": [{"quantity": "the vertical ionisation energy, in eV", "methods_and_checks": ["Single points in PySCF, in a triple-zeta basis with diffuse functions (quadruple zeta for CCSD(T)), on ωB97X-D3(BJ) structures, with a shared spin–orbit shift and, unless the value is vertical, zero-point energy. A member may never have been made. The check that follows covers only the members that are marked as within it. On 24 measured vertical ionisation energies of transition metals' compounds (d⁰ and d¹⁰ halides and oxides, metallocenes and two carbonyls), ωB97M-V is off by a mean of 0.22 eV (2.3%), which passes the limit of 5% that was set beforehand, as do its trends."], "members": [{"member": "LaCp3", "note": "ωB97M-V lies 0.35 eV outside the other functionals' range for this value, so the main value is unsure. In smaller compounds of transition metals where it did so, CCSD(T) usually lay towards the others.", "ωB97M-V": 7.68, "PBE0-D3(BJ)": 7.24, "r²SCAN-D4": 7.07, "B2GP-PLYP-D3(BJ)": 7.33}, {"member": "LaCp2(SiH3)", "ωB97M-V": 7.38, "PBE0-D3(BJ)": 7.2, "r²SCAN-D4": 7.14, "B2GP-PLYP-D3(BJ)": 7.23}, {"member": "La(SiH3)3", "note": "La(SiH3)3 has 1 further La–H contact at a bonding distance (2.47 Å).", "ωB97M-V": 8.19, "PBE0-D3(BJ)": 7.87, "r²SCAN-D4": 7.72, "B2GP-PLYP-D3(BJ)": 7.98, "CCSD(T)": 8.16}], "agreement": {"margin": 0.05, "all methods": {"on_each_member's_sign": {"agree": 3, "disagree": 0}, "on_each_pair's_order": {"agree": 2, "disagree": 1}}, "PBE0-D3(BJ) against ωB97M-V": {"on_each_member's_sign": {"agree": 3, "disagree": 0}, "on_each_pair's_order": {"agree": 2, "disagree": 0, "too_close_to_tell": 1}, "mean_difference": -0.313, "mean_absolute_difference_as_percent_of_the_mean_size": 4.0, "mean_absolute_difference_in_changes_between_members_as_percent_of_their_mean_size": 32.1}, "r²SCAN-D4 against ωB97M-V": {"on_each_member's_sign": {"agree": 3, "disagree": 0}, "on_each_pair's_order": {"agree": 2, "disagree": 1}, "mean_difference": -0.44, "mean_absolute_difference_as_percent_of_the_mean_size": 5.7, "mean_absolute_difference_in_changes_between_members_as_percent_of_their_mean_size": 45.7}, "B2GP-PLYP-D3(BJ) against ωB97M-V": {"on_each_member's_sign": {"agree": 3, "disagree": 0}, "on_each_pair's_order": {"agree": 3, "disagree": 0}, "mean_difference": -0.237, "mean_absolute_difference_as_percent_of_the_mean_size": 3.1, "mean_absolute_difference_in_changes_between_members_as_percent_of_their_mean_size": 24.7}}}, {"quantity": "the adiabatic ionisation energy, in eV", "methods_and_checks": ["Single points in PySCF, in a triple-zeta basis with diffuse functions (quadruple zeta for CCSD(T)), on ωB97X-D3(BJ) structures, with a shared spin–orbit shift and, unless the value is vertical, zero-point energy. A member may never have been made. Each ion has the lowest form that any start reached. Other isomers weren't searched for, and may lie lower. The check that follows covers only the members that are marked as within it. On 23 measured adiabatic ionisation energies of transition metals' compounds (small oxides, carbonyls, Cp compounds and three monofluorides), ωB97M-V is off by a mean of 0.22 eV (2.9%), which passes the limit of 5% that was set beforehand, as do its trends."], "members": [{"member": "LaCp3", "ωB97M-V": 7.48, "PBE0-D3(BJ)": 7.2, "r²SCAN-D4": 7.06, "B2GP-PLYP-D3(BJ)": 7.4}, {"member": "LaCp2(SiH3)", "note": "LaCp2(SiH3)⁺ has 1 new La–H contact at a bonding distance (2.63 Å). So this value isn't comparable with an intact ion's.", "ωB97M-V": 6.77, "PBE0-D3(BJ)": 6.64, "r²SCAN-D4": 6.6, "B2GP-PLYP-D3(BJ)": 6.66}, {"member": "La(SiH3)3", "note": "La(SiH3)3 has 1 further La–H contact at a bonding distance (2.47 Å). La(SiH3)3⁺ has 2 new La–H contacts at a bonding distance (2.25, 2.42 Å) and 1 new Si–Si contact at a bonding distance (2.31 Å). So this value isn't comparable with an intact ion's.", "ωB97M-V": 5.86, "PBE0-D3(BJ)": 5.7, "r²SCAN-D4": 5.71, "B2GP-PLYP-D3(BJ)": 5.76, "CCSD(T)": 5.9}], "agreement": {"margin": 0.05, "all methods": {"on_each_member's_sign": {"agree": 3, "disagree": 0}, "on_each_pair's_order": {"agree": 3, "disagree": 0}}, "PBE0-D3(BJ) against ωB97M-V": {"on_each_member's_sign": {"agree": 3, "disagree": 0}, "on_each_pair's_order": {"agree": 3, "disagree": 0}, "mean_difference": -0.19, "mean_absolute_difference_as_percent_of_the_mean_size": 2.8, "mean_absolute_difference_in_changes_between_members_as_percent_of_their_mean_size": 9.3}, "r²SCAN-D4 against ωB97M-V": {"on_each_member's_sign": {"agree": 3, "disagree": 0}, "on_each_pair's_order": {"agree": 3, "disagree": 0}, "mean_difference": -0.247, "mean_absolute_difference_as_percent_of_the_mean_size": 3.7, "mean_absolute_difference_in_changes_between_members_as_percent_of_their_mean_size": 16.7}, "B2GP-PLYP-D3(BJ) against ωB97M-V": {"on_each_member's_sign": {"agree": 3, "disagree": 0}, "on_each_pair's_order": {"agree": 3, "disagree": 0}, "mean_difference": -0.0967, "mean_absolute_difference_as_percent_of_the_mean_size": 1.4, "mean_absolute_difference_in_changes_between_members_as_percent_of_their_mean_size": 1.9}}}, {"quantity": "the adiabatic electron affinity, in eV", "methods_and_checks": ["Single points in PySCF, in a triple-zeta basis with diffuse functions (quadruple zeta for CCSD(T)), on ωB97X-D3(BJ) structures, with a shared spin–orbit shift and, unless the value is vertical, zero-point energy. A member may never have been made. Each ion has the lowest form that any start reached. Other isomers weren't searched for, and may lie lower. The check that follows covers only the members that are marked as within it. On 36 measured adiabatic electron affinities of transition metals' compounds (mostly oxides and carbonyls, with only two halides), ωB97M-V is off by a mean of 0.20 eV (9.8%), which passes the limit of 12% that was set beforehand, as do its trends."], "members": [{"member": "LaCp3", "ωB97M-V": 0.37, "PBE0-D3(BJ)": 0.49, "r²SCAN-D4": 0.62, "B2GP-PLYP-D3(BJ)": 0.49}, {"member": "LaCp2(SiH3)", "ωB97M-V": 0.68, "PBE0-D3(BJ)": 0.79, "r²SCAN-D4": 0.86, "B2GP-PLYP-D3(BJ)": 0.75}, {"member": "La(SiH3)3", "note": "La(SiH3)3 has 1 further La–H contact at a bonding distance (2.47 Å).", "ωB97M-V": 1.67, "PBE0-D3(BJ)": 1.68, "r²SCAN-D4": 1.75, "B2GP-PLYP-D3(BJ)": 1.64, "CCSD(T)": 1.76}], "agreement": {"margin": 0.05, "all methods": {"on_each_member's_sign": {"agree": 3, "disagree": 0}, "on_each_pair's_order": {"agree": 3, "disagree": 0}}, "PBE0-D3(BJ) against ωB97M-V": {"on_each_member's_sign": {"agree": 3, "disagree": 0}, "on_each_pair's_order": {"agree": 3, "disagree": 0}, "mean_difference": 0.08, "mean_absolute_difference_as_percent_of_the_mean_size": 8.8, "mean_absolute_difference_in_changes_between_members_as_percent_of_their_mean_size": 8.5}, "r²SCAN-D4 against ωB97M-V": {"on_each_member's_sign": {"agree": 3, "disagree": 0}, "on_each_pair's_order": {"agree": 3, "disagree": 0}, "mean_difference": 0.17, "mean_absolute_difference_as_percent_of_the_mean_size": 18.8, "mean_absolute_difference_in_changes_between_members_as_percent_of_their_mean_size": 13.1}, "B2GP-PLYP-D3(BJ) against ωB97M-V": {"on_each_member's_sign": {"agree": 3, "disagree": 0}, "on_each_pair's_order": {"agree": 3, "disagree": 0}, "mean_difference": 0.0533, "mean_absolute_difference_as_percent_of_the_mean_size": 8.1, "mean_absolute_difference_in_changes_between_members_as_percent_of_their_mean_size": 11.5}}}, {"quantity": "the peak of the total cross section for ionisation by electrons, in Å²", "methods_and_checks": ["The binary-encounter-Bethe (BEB) model, on PySCF's Hartree–Fock orbitals with its threshold moved to DFT's ionisation energy, or on G₀W₀'s levels from ωB97X-D3(BJ). Both have core potentials beyond Ne. On 1 measured peak cross section of a transition metal's compound, BEB on Hartree–Fock's levels is off by 0.30 Å² (2.0%), but that is too few to judge."], "members": [{"member": "LaCp3", "BEB on Hartree–Fock's levels": 37.7, "BEB on G₀W₀'s levels": 43.1}, {"member": "LaCp2(SiH3)", "BEB on Hartree–Fock's levels": 32.1, "BEB on G₀W₀'s levels": 36.1}, {"member": "La(SiH3)3", "note": "La(SiH3)3 has 1 further La–H contact at a bonding distance (2.47 Å).", "BEB on Hartree–Fock's levels": 20.4, "BEB on G₀W₀'s levels": 22.3}], "agreement": {"BEB on G₀W₀'s levels against BEB on Hartree–Fock's levels": {"on_each_member's_sign": {"agree": 3, "disagree": 0}, "on_each_pair's_order": {"agree": 3, "disagree": 0}, "mean_difference": 3.77, "mean_absolute_difference_as_percent_of_the_mean_size": 12.5, "mean_absolute_difference_in_changes_between_members_as_percent_of_their_mean_size": 20.2}}}, {"quantity": "the mean static electronic polarisability, in Å³", "methods_and_checks": ["ωB97M-V without its VV10 term, in PySCF, with all electrons in x2c-TZVPPall and diffuse functions. The polarisability is the electronic part alone, from the dipole in small static fields. The check that follows covers only the members that are marked as within it. On 16 measured polarisabilities (of hydrides, halides, three metallocenes and OsO4), ωB97M-V is off by a mean of 0.31 Å³ (3.6%), which passes the limit of 6% that was set beforehand, as do its trends."], "members": [{"member": "LaCp3", "ωB97M-V": 29.3}, {"member": "LaCp2(SiH3)", "ωB97M-V": 27.8}, {"member": "La(SiH3)3", "note": "La(SiH3)3 has 1 further La–H contact at a bonding distance (2.47 Å).", "ωB97M-V": 25.7}]}]}